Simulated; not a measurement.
{"formula": "AgCuS", "space_group": "Cmcm", "property": "orbital make-up of the electronic states", "method": {"name": "r²SCAN, with Löwdin's projections of the states", "program": "our DFT code", "known_error": "In our tests on 61 crystals, our DFT code and VASP agreed within 0.05 eV on a centre and 1 point on a share nine times in ten, but another choice of orbitals often changes a share by 10 to 60% of itself, and typically moves a centre by 0.1 eV, or by 0.3 for an early metal's d and 0.7 for a metal's p."}, "notes": ["Our DFT code projects the states on free atoms' orbitals, made orthogonal by Löwdin's method, and our own script averages over energy, so counts and shares are approximate.", "A shell's centre is the mean energy of the middle 80% of its filled states, over all its element's atoms, and its marks are the means around their 10% and 90% points. Its count includes its share of the bonds, so a formally empty shell has one too.", "Energies are from the valence-band top, and states are counted down to −12 eV, or −17 for S 3p. A shell may have gaps between its marks, so its centre is a mean and needn't be a level. Weight in a distant band can pull a mark far out, and the centre too.", "The shares of the highest filled and the lowest empty state are means over any states that are degenerate with them. Those within 0.3 eV can differ, since a flatter band nearby can outweigh that state.", "The remaining notes are on the crystal's structure and ground state.", "r²SCAN puts Cu's and Ag's filled d levels too high, so such a compound's gap is typically 0.6 to 1.1 eV too narrow, and can close."], "caution": "Some of these results are doubtful; see the notes after them.", "structure": {"cell": {"a": 3.93, "b": 6.767, "c": 8.273}, "sites": [["Ag", "4a", 0, 0, 0], ["Cu", "4c", 0, 0.4708, 0.25], ["S", "4c", 0, 0.8072, 0.25]], "relaxed_in": "r²SCAN", "starting_structure": "a measured one from the Crystallography Open Database"}, "values": {"filled_shells": {"Ag 4d": {"electrons_per_atom": 9.8, "centre_eV": -4.85, "lower_mark_eV": -6.3, "upper_mark_eV": -3.6}, "Cu 3d": {"electrons_per_atom": 9.7, "centre_eV": -2.84, "lower_mark_eV": -4.7, "upper_mark_eV": -1.7}, "S 3p": {"electrons_per_atom": 4.9, "centre_eV": -4.89, "lower_mark_eV": -7.1, "upper_mark_eV": -1.5}}, "shares_within_0.3_eV_of_the_valence_band_top_percent": {"S 3p": 47, "Cu 3d": 45, "Ag 4d": 4, "the rest": 4}, "shares_within_0.3_eV_of_the_conduction_band_bottom_percent": {"S 3p": 12, "Cu 3d": 8, "Ag 4d": 4, "the rest": 76}, "shares_of_the_highest_filled_state_percent": {"S 3p": 50, "Cu 3d": 43, "Ag 4d": 5, "the rest": 2}, "shares_of_the_lowest_empty_state_percent": {"S 3p": 30, "Cu 3d": 19, "Ag 4d": 10, "the rest": 41}}, "ground_state": {"method": "r²SCAN", "program": "our DFT code", "energy_above_hull_meV_per_atom": 17, "magnetic_order": "none"}, "notes_on_the_results": {"notes": ["The rest of the states lies in shells that aren't named, such as most elements' outer s, or in no orbital, as between the atoms. At the conduction-band bottom it is so large that the named shells are a poor description. Most metals' empty p shells aren't projected on, so their neighbours' counts and shares take in part of that weight.", "The remaining notes are on the crystal's structure and ground state.", "The crystal's relaxation began in space group Cmc2_1 with 6 atoms in the primitive cell, and ended within 0.03 Å of the higher symmetry of space group Cmcm."]}, "run_times": {"this_property": ["Our DFT code, r²SCAN single point with density of states (6 atoms, 324 k-points, 1,792-point k-mesh for the density of states): 19 s on 16 vCPUs (AMD EPYC)."]}}